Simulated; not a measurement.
{"formula": "Cu(O2)F", "space_group": "Pmn2_1", "property": "relaxed structure and formation energy", "method": {"name": "r²SCAN", "program": "dft", "known_error": "On oxides and halides in our tests, it missed measured formation enthalpies by 0.07 eV per atom and volumes by 1% on average. Its competing phases and elements may have used any of our builds. Put on one zero, their energies agreed within 0.13 meV per atom in nine of ten, but about one magnetic run in fifty ended in another state."}, "notes": ["A learned potential took the relaxation's first steps, and DFT finished it. No distortion of lower symmetry was looked for, except any that an order of spins or orbitals brings, so the crystal may be unstable against one.", "The hull is built from a list of measured and predicted phases of these elements, in the same method. Most of those were relaxed by a learned potential and then loosely by DFT, which in a few left the potential's cell as it was.", "In our tests the cohesive energies of 22 transition metals missed by 0.4 eV per atom on average, and a compound carries its elements' errors in proportion.", "A label such as O1 counts that element's sites, in the structure's order.", "The formation energy is relative to fcc Cu, O₂ molecules and F₂ molecules.", "The relaxed crystal is itself among the listed phases, one from the Materials Project.", "r²SCAN can choose the wrong magnetic order, or give one to a crystal that really has none."], "caution": "Some of these results are doubtful; see the notes after them.", "values": {"formation_energy_eV_per_atom": -0.757, "energy_above_hull_meV_per_atom": 138, "cohesive_energy_eV_per_atom": 3.37, "band_gap_eV": 0.21, "gap_is_direct": false, "least_direct_gap_eV": 0.27, "density_g_per_cm3": 4.62, "volume_Å3_per_atom": 10.29, "magnetic_order": "antiferromagnetic", "kind_of_order_is_decided_in_this_method": true, "net_moment_μB_per_formula_unit": 0.0, "dimensions_of_bonding": 3, "is_polar": true, "nearest_neighbours_Å": {"O–O": 1.3, "Cu–O": 1.91, "Cu–F": 1.96}, "neighbours": {"Cu": "3 O (1 at 1.91 and 2 at 2.04 Å) and 3 F (1 at 1.96 and 2 at 2.07 Å) [CuO₃F₃ octahedron, angles 82 to 99°]", "O1": "1 O at 1.30 Å and 1 Cu at 1.91 Å (O–O–Cu 119°)", "O2": "1 O at 1.30 Å and 2 Cu at 2.04 Å", "F": "3 Cu (1 at 1.96 and 2 at 2.07 Å)"}, "shortest_distances_of_other_pairs_Å": {"Cu–Cu": 3.09}, "lowest_mixture_of_other_formulas": [{"formula": "Cu2OF2", "space_group": "C2/c", "share_of_atoms": 0.625, "formation_energy_eV_per_atom": -1.414, "structure_is_from": "our own calculations"}, {"formula": "O2", "space_group": "C2/m", "share_of_atoms": 0.375, "formation_energy_eV_per_atom": -0.028, "structure_is_from": "the Materials Project"}], "energy_above_that_mixture_meV_per_atom": 138}, "structure": {"cell": {"a": 3.094, "b": 5.77, "c": 4.612}, "sites": [["Cu", "2a", 0, 0.206, 0], ["O", "2a", 0, 0.3977, 0.3384], ["O", "2a", 0, 0.622, 0.3078], ["F", "2a", 0, 0.9854, 0.6762]], "relaxed_in": "r²SCAN", "before_relaxation": {"source": "a calculated one from the Alexandria database", "space_group": "Pmn2_1", "cell": {"a": 3.171, "b": 5.881, "c": 4.606}, "sites": [["Cu", "2a", 0, 0.2066, 0], ["O", "2a", 0, 0.3962, 0.3454], ["O", "2a", 0, 0.6192, 0.3196], ["F", "2a", 0, 0.9828, 0.6757]]}}, "notes_on_the_results": {"notes": ["Through its 3 O and 3 F, Cu shares edges with 2 Cu, and corners with 4 Cu (Cu–F–Cu 130°).", "Another structure of this formula, one from the Materials Project in space group Imm2, lies 11 meV per atom above the crystal.", "The band gap is indirect, from a point near k = (0.15, 0, 0) to the zone-boundary point k = (0.5, 0.5, 0). The least direct gap lies at the zone-boundary point k = (0, 0, 0.5). Here k is in the reciprocal axes of the conventional cell.", "Without a U, the gap in r²SCAN of a compound with moments on an open d shell can be several times too narrow."]}, "run_times": {"relaxation_and_ground_state": ["The learned potential PET-MAD, first guess at the structure, which DFT may not use (8 atoms): 14 s on 4 vCPUs (AMD EPYC).", "r²SCAN single point, 19 runs: from 11 s (8 atoms, 320 k-points, light settings) to 55 s (8 atoms, 432 k-points, spin-polarised) on 4 vCPUs (Intel Xeon), summing to 7.9 min.", "r²SCAN single point, 8 runs (16 atoms, spin-polarised, light settings): from 9 s (160 k-points) to 18 s (189 k-points) on 16 vCPUs, summing to 1.9 min.", "r²SCAN relaxation, 4 runs (8 atoms): from 10 s (450 k-points, 8 steps) to 21 s (450 k-points, spin-polarised, 6 steps) on 16 vCPUs (Intel Xeon), summing to 57 s.", "r²SCAN single point with band energies, 2 runs (8 atoms, 432 k-points, spin-polarised): 10 s (bands at 40 k-points) and 30 s (bands at 396 k-points) on 16 vCPUs.", "r²SCAN single point with band energies, 4 runs (8 atoms, 432 k-points, bands at 9 k-points, spin-polarised): 40 to 57 s each on 4 vCPUs (Intel Xeon), summing to 3.4 min.", "Together these used 1.7 vCPU-hours."]}}